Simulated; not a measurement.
{"material": "amorphous LaAlO₃", "defect": "F in place of O", "method": "These results are calculated by density functional theory, in the hybrid HSE06 unless a key names another functional. The film is modelled by 6 periodic cells, with no surface, which were chosen from 8 for a low energy and a wide gap. First the learned potential PET-MAD-S 1.6 quenched them from the melt at about 60 K/ps, with springs to keep hot anions from pairing. r²SCAN then aged each by keeping whichever of over 100 local disturbances lowered it, and r²SCAN+rVV10 relaxed it to zero stress. Plain r²SCAN then relaxed its atoms once more. Each site is a random O atom of a cell. The film only relaxes about the defect, and isn't melted or annealed with it, so an impurity that was there during growth may be bonded otherwise. Our plane-wave PAW DFT code relaxed each charge at fixed volume and spin, first in r²SCAN (500 eV) from distorted starts and from the neighbouring charges' structures, and then in HSE06 (450 eV) from the best of those, at the k-point (¼, ¼, ¼), with Γ too for the band edges. Spin–orbit coupling and zero-point motion are left out. Charged cells have Kumagai and Oba's correction, and vertical levels that of Gake et al., both in our own code, with the film's dielectric constants from perturbation theory in r²SCAN, at Γ in one to three of its cells.", "known_error": "In our tests, mostly on vacancies, H and main-group guests in oxides and nitrides, a site's thermodynamic level in HSE06 moved by 0.05 eV in VASP at the same structures (root mean square), by 0.2 in a cell four times as large, and by 0.2 with 60% more starts, which moved a mean of six sites by 0.1. Most hardly moved, and a few by 1 eV or more. Those starts moved HSE06's vertical levels by 0.4 eV, and formation energies in both HSE06 and r²SCAN by 0.2, apart from two sites in Si₃N₄. Where we compared them, HSE06's gaps of such cells lay from about 1.5 eV under measured ones (SiO₂ and AlN) to about 1 over (Nb₂O₅), so whether a level near an edge is in a real film's gap isn't settled.", "check_against_measurements": "In HSE06, eleven vertical levels in amorphous oxides were 0.9 eV from measured absorption, photoemission and detrapping energies (root mean square), which misses our bar of 0.6, though an absorption also has the attraction that these leave out. The error in a change was 1.2 eV, against 2.1 for predicting none. HSE06's thermodynamic levels in two silicate glasses failed against redox potentials in melts: under 80% of pairs were in order, and changes were worse than predicting none. A melt compensates each charge and these cells don't, and the errors follow the defect's charge, by about 1 eV for each unit.", "definitions": "A level is the Fermi level at which two relaxed charges are equal in energy, whatever barrier lies between them. A vertical level keeps the atoms of its first charge, and has no attraction between electron and hole. Each method's edges are its own highest filled and lowest empty levels of the same cell with nothing added. They can be tail states, and they and the film's own traps can lie on the miscoordinated atoms that a fast quench leaves. U is the level at which a charge gains an electron less that at which it loses one. It is given only at sites where every carrier is on or beside the defect, so its mean needn't be the difference of the mean levels. A carrier counts as spread if under about half of it lies in a sphere of 15 atoms' volume. So small a cell can't hold a shallow, hydrogen-like state. A state with no unpaired electron is spin-restricted. Each method has its own state of each charge, which is the lowest that it found, except that one with a spread carrier has to be 0.7 eV lower to count, and one with a carrier trapped elsewhere 0.5 eV. Charges that weren't tried can be lower, as the film itself can trap further carriers. A bond is any contact within 0.45 Å of the covalent radii's sum that no third atom bridges at over 80°. Formation energies have the Fermi level at the method's own valence edge, and exchange atoms with F₂ molecules and O₂ molecules. They leave out what the glass itself gained, where undoing the defect shows a gain. An atom's spin or share is that in its Voronoi cell.", "charges_tried": ["+1", "0", "−1"], "site": "2 of 6", "place_angstrom": [4.21, 9.69, 8.34], "bonds_of_the_O_that_was_there_in_r2scan": "Al at 1.77, Al at 1.78, La at 2.78, La at 2.95 Å", "the_host_cells_atoms_by_number_of_bonds_in_r2scan": {"Al": {"4": 21}, "La": {"6": 4, "7": 9, "8": 5, "9": 3}, "O": {"3": 17, "4": 43, "5": 3}}, "structure_before_relaxing_made_from_the_r2scan_host": {"lattice_angstrom": [[11.411, -0.065, 0.473], [-0.072, 11.292, -0.058], [0.481, -0.054, 11.593]], "positions_angstrom": {"Al1": [11.92, 5.52, 1.99], "Al2": [7.65, 8.76, 8.84], "Al3": [3.62, 9.73, 10.02], "Al4": [2.26, 4.85, 5.57], "Al5": [9.8, 1.09, 1.59], "Al6": [4.79, 3.87, 7.69], "Al7": [2.15, 7.43, 3.64], "Al8": [1.24, 0.4, 2.74], "Al9": [10.94, 6.61, 10.83], "Al10": [7.54, 11.59, 9.66], "Al11": [1.24, 2.41, 1.08], "Al12": [5.51, 10.56, 7.52], "Al13": [8.91, 5.59, 6.35], "Al14": [5.72, 2.47, 2.83], "Al15": [5.04, 7.95, 3.65], "Al16": [11.21, 4.38, 7.81], "Al17": [11.03, 9.11, 3.89], "Al18": [5.98, 10.92, 4.45], "Al19": [9.51, 6.64, 3.52], "Al20": [9.07, 0.08, 4.43], "Al21": [2.03, 7.95, 8.75], "La22": [8.03, 2.12, 7.08], "La23": [11.22, 7.58, 7.05], "La24": [10.89, 3.4, 4.6], "La25": [10.33, 2.48, 10.2], "La26": [11.61, 0.79, 6.89], "La27": [2.59, 9.81, 5.88], "La28": [4.68, 11.22, 0.88], "La29": [6.4, 4.93, 4.74], "La30": [2.49, 4.85, 9.91], "La31": [4.94, 7.1, 7.62], "La32": [2.52, 1.21, 9.29], "La33": [8.25, 9.52, 1.08], "La34": [7.91, 5.55, 9.33], "La35": [8.18, 4.66, 1.39], "La36": [7.71, 8.44, 5.52], "La37": [4.89, 7.22, 0.02], "La38": [5.85, 3.12, 10.69], "La39": [0.9, 8.65, 0.45], "La40": [3.65, 1.87, 5.25], "La41": [10.57, 10.08, 9.61], "La42": [3.56, 4.71, 2.23], "O43": [9.11, 0.75, 8.87], "O44": [8.82, 0.12, 2.7], "O45": [9.65, 6.81, 5.29], "O46": [10.56, 2.89, 7.22], "O47": [4.68, 3.48, 3.88], "O48": [9.83, 9.89, 4.88], "O49": [9.22, 5.48, -0.69], "O50": [0.68, 5.33, 6.11], "O51": [7.92, 3.22, 9.22], "O52": [4.08, 0.08, 10.56], "O53": [10.43, 5.29, 2.9], "O54": [11.34, 1.49, 2.53], "O55": [7.36, 6.26, 6.75], "O56": [5.52, 7.23, 5.2], "O57": [8.68, 4.12, 5.49], "O58": [3.75, 9.01, 11.64], "O59": [9.81, 11.26, 0.18], "O60": [1.78, 3.25, 4.93], "O61": [10.53, 8.25, 11.41], "O62": [6.6, 7.56, 9.55], "O63": [9.93, 1.41, 5.13], "O64": [9.84, 5.5, 7.81], "O65": [6.07, 9.25, 0.84], "O66": [1.69, 0.32, 4.42], "O67": [11.75, 6.11, 0.35], "O68": [5.41, 0.83, 3.42], "O69": [0.8, 8.3, 4.4], "O70": [10.1, 8.11, 2.78], "O71": [1.58, 6.9, 2.04], "O72": [3.97, 3.02, 9.0], "O73": [3.37, 7.13, 9.54], "O74": [4.88, 10.88, 5.86], "O75": [2.4, 1.2, 1.7], "O76": [0.5, 7.11, 8.93], "O77": [2.4, 7.83, 7.04], "O78": [4.92, 2.62, 1.3], "O79": [9.18, 8.35, 8.1], "O80": [8.06, 9.93, 10.06], "O81": [2.54, 0.83, 6.97], "O82": [7.84, 6.34, 3.25], "O83": [6.92, 0.94, 11.19], "O84": [3.41, 8.65, 3.8], "O85": [6.45, 0.52, 8.38], "O86": [5.79, 3.03, 6.52], "O87": [11.96, 4.01, 9.31], "O88": [1.6, 2.62, 10.98], "O89": [6.64, 9.19, 7.42], "O90": [9.86, 2.6, 12.53], "O91": [7.56, -0.02, 5.32], "O92": [5.54, 5.1, 8.67], "O93": [6.94, 5.09, 11.51], "O94": [2.67, 5.9, 4.26], "O95": [6.22, 9.33, 3.75], "O96": [4.9, 6.7, 2.41], "O97": [0.39, 9.89, 7.0], "O98": [1.85, 9.47, 9.71], "O99": [3.58, 5.05, -0.03], "O100": [11.72, 0.84, 9.28], "O101": [1.25, 4.02, 1.84], "O102": [11.96, 10.05, 2.72], "O103": [3.56, 4.73, 6.75], "O104": [7.18, 3.36, 3.02], "F105": [4.21, 9.69, 8.34]}}, "gap_in_hse06_ev": 5.29, "gap_in_r2scan_ev": 4.23, "levels": [{"charges": "+1/0", "above_valence_edge_in_hse06_ev": 4.73, "below_conduction_edge_in_hse06_ev": 0.57, "above_valence_edge_in_r2scan_ev": 3.95, "notes_on_hse06": ["Here the spin changes on the atoms beside the F, and hardly on the F itself."]}, {"charges": "0/−1", "above_valence_edge_in_hse06_ev": 4.36, "below_conduction_edge_in_hse06_ev": 0.93, "above_valence_edge_in_r2scan_ev": 3.72, "notes_on_hse06": ["Here the spin changes on the atoms beside the F, and hardly on the F itself."]}, {"charges": "+1/−1", "above_valence_edge_in_hse06_ev": 4.54, "below_conduction_edge_in_hse06_ev": 0.75, "above_valence_edge_in_r2scan_ev": 3.83}], "vertical_levels": [{"from_charge": "0", "to_charge": "+1", "above_valence_edge_in_hse06_ev": 2.3, "below_conduction_edge_in_hse06_ev": 2.99}, {"from_charge": "0", "to_charge": "−1", "above_valence_edge_in_hse06_ev": 5.58, "below_conduction_edge_in_hse06_ev": -0.29, "notes_on_hse06": ["Here it lies within the conduction band."]}, {"from_charge": "−1", "to_charge": "0", "above_valence_edge_in_hse06_ev": 3.01, "below_conduction_edge_in_hse06_ev": 2.29}], "u_by_charge_in_hse06_ev": {"0": -0.37}, "states_in_hse06": [{"charge": "+1", "unpaired_electrons": 0, "lowest_of_the_charges_tried_at_fermi_levels": "below 4.54 eV", "formation_energy_in_hse06_ev": -3.34, "formation_energy_in_r2scan_ev": -2.54, "correction_included_in_hse06_ev": 0.09, "bonds_of_the_added_F": "Al at 1.76, La at 2.63, La at 2.98 Å", "unpaired_electrons_tried_in_either_method": [0], "starts": {"HSE06": 1, "r²SCAN": 9}, "largest_force_ev_per_angstrom": 0.028, "relaxed_positions_of_atoms_that_moved_over_0.15_angstrom": {"Al3": [3.52, 9.42, 10.32], "Al12": [5.57, 10.69, 7.3], "La30": [2.45, 4.67, 9.97], "La32": [2.63, 1.0, 9.29], "La39": [0.75, 8.61, 0.58], "O52": [4.26, -0.29, 10.41], "O58": [3.58, 8.96, 11.99], "O73": [3.62, 7.77, 9.54], "O74": [4.87, 10.97, 5.7], "O88": [1.77, 2.58, 10.94], "O89": [6.49, 9.19, 7.42], "O99": [3.54, 5.21, -0.05], "F105": [4.05, 10.06, 7.94]}}, {"charge": "0", "unpaired_electrons": 1, "carriers": "on or beside the defect", "formation_energy_in_hse06_ev": 1.39, "formation_energy_in_r2scan_ev": 1.41, "bonds_of_the_added_F": "Al at 1.76, La at 2.69, La at 2.77 Å", "atoms_with_most_spin": [{"atom": "Al3", "spin": 0.49, "from_the_added_atom_angstrom": 2.4, "bonds": "O at 1.74, O at 1.78, O at 1.81 Å"}], "unpaired_electrons_tried_in_either_method": [1], "starts": {"HSE06": 1, "r²SCAN": 18}, "largest_force_ev_per_angstrom": 0.017, "relaxed_positions_of_atoms_that_moved_over_0.15_angstrom": {"Al3": [3.75, 9.57, 10.26], "Al12": [5.56, 10.71, 7.34], "La30": [2.47, 4.71, 10.01], "La32": [2.6, 1.05, 9.27], "O49": [9.16, 5.66, -0.63], "O50": [0.78, 5.42, 6.27], "O58": [3.68, 8.93, 11.92], "O73": [3.28, 6.88, 9.49], "O74": [4.85, 10.96, 5.73], "O76": [0.43, 7.25, 8.9], "O77": [2.54, 7.96, 7.11], "O79": [9.05, 8.43, 7.91], "O87": [11.84, 4.07, 9.41], "O89": [6.41, 9.17, 7.45], "O98": [2.02, 9.4, 9.77], "F105": [4.0, 10.32, 8.04]}}, {"charge": "−1", "unpaired_electrons": 0, "carriers": "on or beside the defect", "lowest_of_the_charges_tried_at_fermi_levels": "above 4.54 eV", "formation_energy_in_hse06_ev": 5.75, "formation_energy_in_r2scan_ev": 5.13, "correction_included_in_hse06_ev": 0.11, "bonds_of_the_added_F": "Al at 1.75, La at 2.62, La at 2.64 Å", "shortest_new_or_shortened_unbridged_contacts_between_the_films_cations": ["Al3–La31 at 3.51 Å"], "other_minima": [{"uncorrected_energy_over_this_in_hse06_ev": 0.66, "unpaired_electrons": 2, "carriers": "some trapped elsewhere in the film"}], "unpaired_electrons_tried_in_either_method": [0, 2], "starts": {"HSE06": 2, "r²SCAN": 20}, "largest_force_ev_per_angstrom": 0.026, "relaxed_positions_of_atoms_that_moved_over_0.15_angstrom": {"Al3": [3.91, 9.42, 10.17], "Al9": [10.93, 6.81, 10.85], "Al12": [5.57, 10.72, 7.33], "La25": [10.4, 2.32, 10.25], "La30": [2.42, 4.61, 10.14], "La31": [4.93, 7.04, 7.8], "La32": [2.63, 0.97, 9.27], "La37": [5.04, 7.29, 0.04], "O49": [9.12, 5.82, -0.57], "O50": [0.81, 5.41, 6.31], "O52": [4.14, -0.12, 10.59], "O58": [3.75, 8.94, 11.96], "O59": [9.73, 11.39, 0.15], "O60": [1.67, 3.32, 4.74], "O61": [10.59, 8.45, 11.45], "O62": [6.78, 7.42, 9.52], "O73": [3.07, 6.56, 9.23], "O74": [4.86, 11.0, 5.72], "O76": [0.32, 7.38, 8.87], "O77": [2.48, 8.01, 7.06], "O79": [9.07, 8.48, 7.86], "O81": [2.49, 1.01, 6.92], "O87": [11.78, 4.09, 9.47], "O88": [1.56, 2.35, 10.93], "O89": [6.43, 9.19, 7.45], "O92": [5.61, 4.97, 8.59], "O98": [2.07, 9.31, 9.8], "O101": [1.3, 4.08, 1.5], "O103": [3.57, 4.36, 6.57], "F105": [3.96, 10.42, 7.95]}}]}